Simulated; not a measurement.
{"material": "PbSnO₃/K₀.₅Ag₀.₅NbO₃ on K₀.₅Ag₀.₅NbO₃(001)", "family": "junctions of perovskite oxides", "design": {"substrate": "K0.5Ag0.5NbO3", "face": "001", "first": "PbSnO3", "second": "K0.5Ag0.5NbO3"}, "junction": "PbSnO₃/K₀.₅Ag₀.₅NbO₃ on K₀.₅Ag₀.₅NbO₃(001)", "structure": "perovskite", "substrate": "K₀.₅Ag₀.₅NbO₃", "face": "(001)", "method": {"program": "dft", "version": "0.2.0 for most permittivities and relaxations of superlattices", "settings": "PAW at 520 eV. Each layer is relaxed in r²SCAN as a strained bulk crystal. Its band edges are those of a dielectric-dependent hybrid, which is PBE0 with its share of exact exchange set once to the inverse of the layer's electronic permittivity in r²SCAN. r²SCAN adds the shifts from a finer k-mesh and from spin–orbit coupling. The potentials at the atoms of an r²SCAN superlattice line up the two layers, whose middles are held while the interfaces relax, and the barriers are the mean of its two interfaces'."}, "check_against_measurements": {"summary": "The barrier for holes was compared with five measured junctions (Schafranek et al., 2011; Treske et al., 2015; Baniecki et al., 2017; Kim et al., 2019; Hoffmann et al., 2026), which are too few for a verdict. Two of the five are photoemission values that their authors think 0.3 and 0.4 eV too small, and two more junctions were left out since laboratories disagree. Its mean error was 0.58 eV in a value, more than the measured values' mean size of 0.34 eV, and 0.43 eV in a change between two junctions, which beats predicting no change (0.73 eV) only through one of the five. Two barriers calculated as 1.1 eV were measured as 0.16 and 0.30 eV, and one calculated as −0.54 eV as 0.15 eV. HSE06, which hadn't been chosen beforehand, did better on the same five, with 0.37 eV in a value and 0.16 eV in a change. The barrier for electrons did worse than predicting no change, with a mean error of 1.2 eV on six junctions, whose values were derived from valence offsets and gaps, or from tunnelling fits that their authors call underestimates (Kim et al., 2017 and 2019; Cho et al., 2021). Alloys and the gaps are unchecked.", "properties": {"barrier for holes": {"bar": "missed, with too few cases, an error in a change of 0.43 eV, against a bar of 0.35 and 0.73 for predicting no change, and an error in a value of 0.58 eV, against a bar of 0.17", "least_change_taken_as_resolved": "0.75 eV"}}, "failed": {"barrier for electrons": "an error in a change of 0.83 eV, against a bar of 0.13 and 0.27 for predicting no change"}}, "warnings": "An alloy is one small ordered cell, the interfaces are undoped, and the atoms don't vibrate. Whether a layer could be grown, or would relax its strain, separate or take another structure, is untested. Each bulk layer keeps a centre of inversion, so a ferroelectric is calculated unpolarised. The superlattice's free planes can polarise. In five junctions with a titanate, barring their moves in the plane changed the r²SCAN line-up by up to 0.05 eV. Relaxed in the DFT code's r²SCAN, eleven alloys' lattice constants lay from 0.1% below to 0.8% above the interpolated ones, so an alloy's strains can be out by that much. Two B cations in equal amounts are in rock-salt order, whose gap may be far from a random alloy's. The layers share an AO plane at one interface and a BO₂ plane at the other, and the barriers are the mean of the two. Those planes leave no charge even where the cations' valences differ, so any electron gas is left out.", "definitions": "The barrier for electrons is the second layer's conduction edge less the first's, and that for holes is the first's valence edge less the second's. Of the four methods, the last is the result, and the only one that the check against measurements speaks of. The substrate only sets the lattice in the plane. Strain is positive under tension, against a lattice that in an alloy is interpolated linearly between calculated ones.", "barriers_from_the_first_layer_into_the_second_eV": {"r²SCAN": {"electrons": -0.745, "holes": 0.183}, "HSE06": {"electrons": -0.707, "holes": 0.374}, "dielectric-dependent hybrid": {"electrons": -0.697, "holes": 0.221}, "that hybrid with spin–orbit coupling": {"electrons": -0.685, "holes": 0.199}}, "calculated_alignment": "staggered (type II)", "layers": [{"material": "PbSnO₃", "is_an_ordered_model_of_an_alloy": false, "strains_along_the_cell_vectors_in_the_plane_percent": [-2.71, -2.71], "principal_strains_in_the_plane_percent": [-2.71, -2.71], "strain_along_the_growth_percent": 3.18, "mean_bonds_A": {"Sn–O": 2.054}, "mean_B_O_B_angles_degrees": {"in the plane": 155.9, "across the plane": 169.4}, "electronic_permittivity_r2scan": 5.58, "share_of_exact_exchange": 0.179, "orbitals_of_the_edges_r2scan": {"valence": {"O 2p": 0.745, "Pb 6s": 0.234, "Pb 6p": 0.011}, "conduction": {"O 2s": 0.137, "O 2p": 0.238, "Sn 5s": 0.583, "Pb 6s": 0.04}}, "gap_eV": {"r²SCAN": 2.425, "HSE06": 3.089, "dielectric-dependent hybrid": 3.234, "that hybrid with spin–orbit coupling": 3.217}, "structure_before_relaxing_A": {"symbols": ["O", "O", "O", "O", "O", "O", "O", "O", "O", "O", "O", "O", "Sn", "Sn", "Sn", "Sn", "Pb", "Pb", "Pb", "Pb"], "cell": [[5.603, 0.0, 0.0], [0.0, 5.603, 0.0], [0.0, 0.0, 8.2793]], "positions": [[1.260675, 1.540825, -0.206994], [4.062175, 1.260675, 0.206994], [1.540825, 4.342325, -0.206994], [4.342325, 4.062175, 0.206994], [0.280134, 0.0, 2.069825], [2.521366, 2.8015, 2.069825], [1.540825, 1.260675, 4.346644], [4.342325, 1.540825, 3.932656], [1.260675, 4.062175, 4.346644], [4.062175, 4.342325, 3.932656], [-0.280134, 0.0, 6.209475], [3.081634, 2.8015, 6.209475], [0.0, 0.0, 0.0], [2.8015, 2.8015, 0.0], [0.0, 0.0, 4.13965], [2.8015, 2.8015, 4.13965], [2.8015, 0.0, 2.069825], [0.0, 2.8015, 2.069825], [2.8015, 0.0, 6.209475], [0.0, 2.8015, 6.209475]]}, "structure_after_relaxing_A": {"symbols": ["O", "O", "O", "O", "O", "O", "O", "O", "O", "O", "O", "O", "Sn", "Sn", "Sn", "Sn", "Pb", "Pb", "Pb", "Pb"], "cell": [[5.603, 0.0, 0.0], [0.0, 5.603, 0.0], [0.0, -0.064214, 8.402639]], "positions": [[1.106915, 1.629082, 8.318092], [3.908415, 1.108203, 0.084547], [1.694585, 4.430582, 8.318092], [4.496085, 3.909703, 0.084547], [0.19465, -0.016054, 2.10066], [2.60685, 2.785446, 2.10066], [1.694585, 1.076096, 4.285866], [4.496085, 1.66119, 4.116773], [1.106915, 3.877596, 4.285866], [3.908415, 4.46269, 4.116773], [5.40835, -0.048161, 6.301979], [2.99615, 2.753339, 6.301979], [0.0, -0.0, -0.0], [2.8015, 2.8015, -0.0], [0.0, -0.032107, 4.201319], [2.8015, 2.769393, 4.201319], [2.742053, -0.016054, 2.10066], [0.059447, 2.785446, 2.10066], [2.860947, -0.048161, 6.301979], [-0.059447, 2.753339, 6.301979]]}}, {"material": "K₀.₅Ag₀.₅NbO₃", "is_an_ordered_model_of_an_alloy": true, "strains_along_the_cell_vectors_in_the_plane_percent": [0.0, 0.0], "principal_strains_in_the_plane_percent": [0.0, 0.0], "strain_along_the_growth_percent": 0.51, "mean_bonds_A": {"Nb–O": 1.986}, "mean_B_O_B_angles_degrees": {"in the plane": 175.0, "across the plane": 174.5}, "electronic_permittivity_r2scan": 6.21, "share_of_exact_exchange": 0.161, "orbitals_of_the_edges_r2scan": {"valence": {"O 2p": 0.817, "Ag 4d": 0.181}, "conduction": {"Nb 4d": 1.0}}, "gap_eV": {"r²SCAN": 1.863, "HSE06": 2.756, "dielectric-dependent hybrid": 2.758, "that hybrid with spin–orbit coupling": 2.731}, "structure_before_relaxing_A": {"symbols": ["O", "O", "O", "O", "O", "O", "O", "O", "O", "O", "O", "O", "Nb", "Nb", "Nb", "Nb", "K", "Ag", "K", "Ag"], "cell": [[5.603, 0.0, 0.0], [0.0, 5.603, 0.0], [0.0, 0.0, 7.924]], "positions": [[1.260675, 1.540825, -0.198096], [4.062175, 1.260675, 0.198096], [1.540825, 4.342325, -0.198096], [4.342325, 4.062175, 0.198096], [0.280156, 0.0, 1.981], [2.521344, 2.8015, 1.981], [1.260675, 1.540825, 4.160096], [4.062175, 1.260675, 3.763904], [1.540825, 4.342325, 4.160096], [4.342325, 4.062175, 3.763904], [-0.280156, 0.0, 5.943], [3.081656, 2.8015, 5.943], [0.0, 0.0, 0.0], [2.8015, 2.8015, 0.0], [0.0, 0.0, 3.962], [2.8015, 2.8015, 3.962], [2.8015, 0.0, 1.981], [0.0, 2.8015, 1.981], [2.8015, 0.0, 5.943], [0.0, 2.8015, 5.943]]}, "structure_after_relaxing_A": {"symbols": ["O", "O", "O", "O", "O", "O", "O", "O", "O", "O", "O", "O", "Nb", "Nb", "Nb", "Nb", "K", "Ag", "K", "Ag"], "cell": [[5.603, 0.0, 0.0], [0.0, 5.603, 0.0], [0.0, 0.0, 7.964309]], "positions": [[1.358058, 1.443508, 7.86889], [4.159883, 1.35847, 0.001757], [1.443117, 4.24453, 7.962552], [4.244942, 4.159492, 0.095419], [0.054377, 0.077967, 1.991077], [2.720238, 2.749438, 1.991077], [1.358058, 1.443508, 4.077573], [4.159883, 1.35847, 3.980398], [1.443117, 4.24453, 3.983911], [4.244942, 4.159492, 3.886736], [5.548623, -0.077967, 5.973231], [2.882762, 2.853562, 5.973231], [-0.0, -0.0, -0.0], [2.8015, 2.8015, -0.0], [-0.0, -0.0, 3.982154], [2.8015, 2.8015, 3.982154], [2.805236, -0.004388, 1.991077], [0.003071, 2.797601, 1.991077], [2.797764, 0.004388, 5.973231], [-0.003071, 2.805399, 5.973231]]}}], "superlattice": {"thicknesses_A": {"K₀.₅Ag₀.₅NbO₃": 21.9, "PbSnO₃": 27.3}, "atoms_held": [1, 3, 6, 8, 11, 14, 17, 20, 23, 26, 29, 31, 34, 36, 39, 42, 45, 48, 51, 53, 56, 59, 63, 66, 70, 73, 76, 79, 82, 85, 89, 92, 95, 98, 102, 105, 108, 111, 115, 118], "structure_before_relaxing_A": {"symbols": ["O", "O", "O", "O", "O", "O", "O", "O", "O", "O", "O", "O", "O", "O", "O", "O", "O", "O", "O", "O", "O", "O", "O", "O", "O", "O", "O", "O", "O", "O", "O", "O", "O", "Nb", "Nb", "Nb", "Nb", "Nb", "Nb", "Nb", "Nb", "Nb", "Nb", "Nb", "K", "K", "K", "Ag", "Ag", "Ag", "K", "K", "Ag", "Ag", "Ag", "O", "O", "O", "O", "O", "O", "O", "O", "O", "O", "O", "O", "O", "O", "O", "O", "O", "O", "O", "O", "O", "O", "O", "O", "O", "O", "O", "O", "O", "O", "O", "O", "O", "O", "O", "O", "O", "O", "O", "Sn", "Sn", "Sn", "Sn", "Sn", "Sn", "Sn", "Sn", "Sn", "Sn", "Sn", "Sn", "Sn", "Pb", "Pb", "Pb", "Pb", "Pb", "Pb", "Pb", "Pb", "Pb", "Pb", "Pb", "Pb", "Pb"], "cell": [[5.603, 0.0, 0.0], [0.0, 5.603, 0.0], [0.0, -0.208695, 49.210426]], "positions": [[1.358058, 1.234812, 49.115008], [1.358058, 1.443508, 7.86889], [1.358058, 1.443508, 15.833199], [4.159883, 1.35847, 7.966066], [4.159883, 1.35847, 15.930375], [1.443117, 4.035834, 49.20867], [1.443117, 4.24453, 7.962552], [1.443117, 4.24453, 15.926861], [4.244942, 4.159492, 8.059728], [4.244942, 4.159492, 16.024037], [0.054377, 0.077967, 1.991077], [0.054377, 0.077967, 9.955386], [0.054377, 0.077967, 17.919695], [2.720238, 2.749438, 1.991077], [2.720238, 2.749438, 9.955386], [2.720238, 2.749438, 17.919695], [1.358058, 1.443508, 4.077573], [1.358058, 1.443508, 12.041882], [1.358058, 1.443508, 20.006191], [4.159883, 1.35847, 3.980398], [4.159883, 1.35847, 11.944707], [4.159883, 1.35847, 19.909016], [1.443117, 4.24453, 3.983911], [1.443117, 4.24453, 11.94822], [1.443117, 4.24453, 19.912529], [4.244942, 4.159492, 3.886736], [4.244942, 4.159492, 11.851045], [4.244942, 4.159492, 19.815354], [5.548623, 5.525033, 5.973231], [5.548623, 5.525033, 13.93754], [2.882762, 2.853562, 5.973231], [2.882762, 2.853562, 13.93754], [2.882762, 2.853562, 21.901849], [-0.0, -0.0, 0.0], [-0.0, -0.0, 7.964309], [-0.0, -0.0, 15.928618], [2.8015, 2.8015, 7.964309], [2.8015, 2.8015, 15.928618], [-0.0, -0.0, 3.982154], [-0.0, -0.0, 11.946463], [-0.0, -0.0, 19.910772], [2.8015, 2.8015, 3.982154], [2.8015, 2.8015, 11.946463], [2.8015, 2.8015, 19.910772], [2.805236, -0.004388, 1.991077], [2.805236, -0.004388, 9.955386], [2.805236, -0.004388, 17.919695], [0.003071, 2.797601, 1.991077], [0.003071, 2.797601, 9.955386], [0.003071, 2.797601, 17.919695], [2.797764, 0.004388, 5.973231], [2.797764, 0.004388, 13.93754], [5.599929, 2.805399, 5.973231], [5.599929, 2.805399, 13.93754], [5.599929, 2.805399, 21.901849], [1.106915, 1.677243, 23.917963], [1.106915, 1.613029, 32.320602], [1.106915, 1.548815, 40.723241], [3.908415, 1.09215, 24.087057], [3.908415, 1.027936, 32.489696], [3.908415, 0.963722, 40.892335], [3.908415, 1.108203, 0.084547], [1.694585, 4.478743, 23.917963], [1.694585, 4.414529, 32.320602], [1.694585, 4.350315, 40.723241], [4.496085, 3.89365, 24.087057], [4.496085, 3.829436, 32.489696], [4.496085, 3.765222, 40.892335], [4.496085, 3.909703, 0.084547], [0.19465, -0.032107, 26.10317], [0.19465, -0.096321, 34.505809], [0.19465, -0.160535, 42.908448], [2.60685, 2.769393, 26.10317], [2.60685, 2.705179, 34.505809], [2.60685, 2.640965, 42.908448], [1.694585, 1.060043, 28.288376], [1.694585, 0.995829, 36.691015], [1.694585, 0.931615, 45.093654], [4.496085, 1.645137, 28.119283], [4.496085, 1.580923, 36.521922], [4.496085, 1.516709, 44.924561], [1.106915, 3.861543, 28.288376], [1.106915, 3.797329, 36.691015], [1.106915, 3.733115, 45.093654], [3.908415, 4.446637, 28.119283], [3.908415, 4.382423, 36.521922], [3.908415, 4.318209, 44.924561], [5.40835, -0.0, 21.90185], [5.40835, -0.064214, 30.304489], [5.40835, -0.128428, 38.707128], [5.40835, -0.192642, 47.109767], [2.99615, 2.737286, 30.304489], [2.99615, 2.673072, 38.707128], [2.99615, 2.608858, 47.109767], [-0.0, -0.016053, 24.00251], [-0.0, -0.080267, 32.405149], [-0.0, -0.144481, 40.807788], [2.8015, 2.785447, 24.00251], [2.8015, 2.721233, 32.405149], [2.8015, 2.657019, 40.807788], [2.8015, 2.8015, 0.0], [-0.0, -0.04816, 28.203829], [-0.0, -0.112374, 36.606468], [-0.0, -0.176588, 45.009107], [2.8015, 2.75334, 28.203829], [2.8015, 2.689126, 36.606468], [2.8015, 2.624912, 45.009107], [2.742053, -0.032107, 26.10317], [2.742053, -0.096321, 34.505809], [2.742053, -0.160535, 42.908448], [0.059447, 2.769393, 26.10317], [0.059447, 2.705179, 34.505809], [0.059447, 2.640965, 42.908448], [2.860947, -0.0, 21.90185], [2.860947, -0.064214, 30.304489], [2.860947, -0.128428, 38.707128], [2.860947, -0.192642, 47.109767], [5.543553, 2.737286, 30.304489], [5.543553, 2.673072, 38.707128], [5.543553, 2.608858, 47.109767]]}, "structure_after_relaxing_A": {"symbols": ["O", "O", "O", "O", "O", "O", "O", "O", "O", "O", "O", "O", "O", "O", "O", "O", "O", "O", "O", "O", "O", "O", "O", "O", "O", "O", "O", "O", "O", "O", "O", "O", "O", "Nb", "Nb", "Nb", "Nb", "Nb", "Nb", "Nb", "Nb", "Nb", "Nb", "Nb", "K", "K", "K", "Ag", "Ag", "Ag", "K", "K", "Ag", "Ag", "Ag", "O", "O", "O", "O", "O", "O", "O", "O", "O", "O", "O", "O", "O", "O", "O", "O", "O", "O", "O", "O", "O", "O", "O", "O", "O", "O", "O", "O", "O", "O", "O", "O", "O", "O", "O", "O", "O", "O", "O", "Sn", "Sn", "Sn", "Sn", "Sn", "Sn", "Sn", "Sn", "Sn", "Sn", "Sn", "Sn", "Sn", "Pb", "Pb", "Pb", "Pb", "Pb", "Pb", "Pb", "Pb", "Pb", "Pb", "Pb", "Pb", "Pb"], "cell": [[5.603, 0.0, 0.0], [0.0, 5.603, 0.0], [0.0, -0.208695, 49.210426]], "positions": [[1.277533, 1.286093, 48.971781], [1.358058, 1.443508, 7.86889], [1.285224, 1.522477, 15.776065], [4.159883, 1.35847, 7.966066], [4.109619, 1.353144, 15.941086], [1.568684, 4.179868, 49.074637], [1.443117, 4.24453, 7.962552], [1.481282, 4.322538, 15.935318], [4.244942, 4.159492, 8.059728], [4.260135, 4.155553, 16.059157], [0.100443, 0.155115, 1.968394], [0.054377, 0.077967, 9.955386], [0.075509, 0.166512, 17.924841], [2.618532, 2.72153, 2.027747], [2.720238, 2.749438, 9.955386], [2.612221, 2.711542, 17.925459], [1.263558, 1.528473, 4.1476], [1.358058, 1.443508, 12.041882], [1.245489, 1.512444, 20.115427], [4.081398, 1.297772, 3.973464], [4.159883, 1.35847, 11.944707], [4.015824, 1.235208, 19.920089], [1.474093, 4.325501, 3.983249], [1.443117, 4.24453, 11.94822], [1.494468, 4.3225, 19.921396], [4.282302, 4.128818, 3.847192], [4.244942, 4.159492, 11.851045], [4.305737, 4.060058, 19.666277], [5.53401, 5.506393, 5.976111], [5.548623, 5.525033, 13.93754], [2.88266, 2.866336, 5.971322], [2.882762, 2.853562, 13.93754], [2.98098, 2.950356, 21.880771], [0.039219, 0.014047, 0.04125], [0.0, 0.0, 7.964309], [0.014532, -0.111435, 15.935761], [2.8015, 2.8015, 7.964309], [2.790799, 2.68896, 15.928271], [0.122371, 0.021821, 4.017726], [0.0, 0.0, 11.946463], [0.102794, 0.01517, 19.920072], [2.931868, 2.791065, 3.952073], [2.8015, 2.8015, 11.946463], [2.926277, 2.797463, 19.906301], [2.869026, -0.028304, 1.97308], [2.805236, -0.004388, 9.955386], [2.837703, -0.045455, 17.907196], [0.082598, 2.830483, 1.980888], [0.003071, 2.797601, 9.955386], [0.050273, 2.76941, 17.914122], [2.823375, 0.006238, 5.987847], [2.797764, 0.004388, 13.93754], [5.643863, 2.832517, 5.991221], [5.599929, 2.805399, 13.93754], [5.595836, 2.856527, 21.989646], [1.10552, 1.67505, 23.717583], [1.106915, 1.613029, 32.320602], [1.106498, 1.546547, 40.696066], [3.879011, 1.083678, 23.999176], [3.908415, 1.027936, 32.489696], [3.901734, 0.957006, 40.868859], [4.093984, 1.199879, -0.118178], [1.704348, 4.510995, 23.985857], [1.694585, 4.414529, 32.320602], [1.688506, 4.344967, 40.764807], [4.431981, 3.951426, 24.230061], [4.496085, 3.829436, 32.489696], [4.48816, 3.769149, 40.90945], [4.456186, 4.023439, 0.143391], [0.185325, 0.149597, 26.079041], [0.19465, -0.096321, 34.505809], [0.180094, -0.030774, 42.916455], [2.599929, 2.608653, 26.08035], [2.60685, 2.705179, 34.505809], [2.6277, 2.511621, 42.913692], [1.694485, 1.063066, 28.347848], [1.694585, 0.995829, 36.691015], [1.709693, 0.928219, 45.157293], [4.505547, 1.654707, 28.149772], [4.496085, 1.580923, 36.521922], [4.520816, 1.528638, 45.004428], [1.111715, 3.8653, 28.208951], [1.106915, 3.797329, 36.691015], [1.106609, 3.71648, 45.039327], [3.927672, 4.432815, 28.066334], [3.908415, 4.382423, 36.521922], [3.916854, 4.322142, 44.867235], [5.384203, -0.207029, 21.882484], [5.423563, -0.153258, 30.296628], [5.40835, -0.128428, 38.707128], [5.457685, -0.360171, 47.113943], [2.991433, 2.826545, 30.296133], [2.99615, 2.673072, 38.707128], [3.019131, 2.774203, 47.097916], [-0.009358, -0.015224, 23.974982], [0.0, -0.080267, 32.405149], [-0.002276, -0.146072, 40.810938], [2.79271, 2.798407, 23.977713], [2.8015, 2.721233, 32.405149], [2.799679, 2.655651, 40.808794], [2.829516, 2.796837, -0.013259], [0.007055, -0.040987, 28.188143], [0.0, -0.112374, 36.606468], [0.009669, -0.17965, 45.024057], [2.801436, 2.747781, 28.188655], [2.8015, 2.689126, 36.606468], [2.815663, 2.626368, 45.010331], [2.768547, 0.000158, 26.071372], [2.742053, -0.096321, 34.505809], [2.74901, -0.116488, 42.893764], [0.045971, 2.724429, 26.109009], [0.059447, 2.705179, 34.505809], [0.056891, 2.589353, 42.925058], [2.840298, 0.010525, 22.035068], [2.863396, -0.10483, 30.306928], [2.860947, -0.128428, 38.707128], [2.866312, -0.236164, 47.114055], [5.550208, 2.781622, 30.289102], [5.543553, 2.673072, 38.707128], [5.569874, 2.674356, 47.100621]]}}, "run_times": ["r²SCAN relaxation of a strained layer in the DFT code, 4 runs (20 atoms): 39 to 61 s each on 16 vCPUs (AMD EPYC, Intel Xeon).", "r²SCAN bands and permittivity of a strained layer in the DFT code, 2 runs (20 atoms): 77 to 101 s each on 16 vCPUs (AMD EPYC, Intel Xeon).", "r²SCAN, HSE06, dielectric-dependent hybrid and spin–orbit levels of a strained layer in the DFT code, 2 runs (20 atoms): 186 to 316 s each on 16 vCPUs (AMD EPYC, Intel Xeon).", "r²SCAN relaxation of the superlattice (120 atoms): 419 s on 16 vCPUs (Intel Xeon)."]}